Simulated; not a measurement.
{"step": "Zn–O + H₂O → Zn–OH + H–O", "site": "one of the stack's own Zn–O bonds", "place": "1.6 Å into the amorphous InGa₃Zn₂O₈ from interface 1, amorphous InGa₃Zn₂O₈ under amorphous Al₂O₃", "stack": "amorphous Al₂O₃ on amorphous InGa₃Zn₂O₈", "series": ["the reactions of one bond (at Zn59–O84, one of the stack's own Zn–O bonds) in a stack of amorphous Al₂O₃ on amorphous InGa₃Zn₂O₈, by the reagent"], "model": "The clean cell has 270 atoms and is 11.0 × 11.0 Å in the plane. It repeats 14 Å of amorphous InGa₃Zn₂O₈ and 11 Å of amorphous Al₂O₃, with no vacuum. The periodic stack has 14 Å of amorphous InGa₃Zn₂O₈ and 11 Å of amorphous Al₂O₃, with two abrupt interfaces and no hydrogen. Both glasses were melted and quenched together, with walls to keep their cations from mixing, on the learned potential NEP89, and then annealed on the learned potential PET-MAD, while a restraint kept the layers from polarising along the normal. This one was chosen from 8 that r²SCAN relaxed, by their energies, gaps, built-in fields and odd coordinations. It was quenched as InGaZnO₄, and Ga then replaced half of the In, evenly in depth and on the sites with fewer neighbours. r²SCAN aged it by keeping whichever of 1022 local disturbances lowered it, and relaxed its atoms and its period at a fixed area. The glass rearranged on that replacement, with atoms moving by up to 2.2 Å, so a site may have other neighbours than in the InGaZnO₄ stack. It is one model of many possible local structures.", "method": "Plane-wave PAW DFT in our DFT code, with waves that fade out about a cutoff of 510 eV and end at 561, the one k-point (¼, ¼, ¼) and 0.01 eV of Gaussian smearing. A model of springs sketched routes for this step, with its possible partners and the sides from which they meet. PET-MAD and another learned potential followed those, and proposed 2 routes. The meta-GGA r²SCAN took a single point at each one's top, and relaxed the ends of each, with all atoms free in a fixed lattice. It ran a climbing-image nudged elastic band of five inner images on 1 of them. The screened hybrid HSE06 then relaxed that route's ends and band again. The values in the double range-separated hybrid HISS are single points on HSE06's structures. The values in r²SCAN+rVV10 and the GGA RPBE are single points on r²SCAN's structures. The periodic images of each stage's fitted dipole are removed by this study's own model of layered dielectrics. Every functional's start, top and end were solved with a search for lower electronic states. This is one step at one site of one model, and another mechanism can be lower. The energies have no vibrations, tunnelling or temperature.", "known_errors": "Against 10 measured activation energies of H₂'s reaction with dangling bonds and of the H's loss, with zero-point terms, HSE06 was 0.35 eV off on average (16% of their size). That missed our marks, but beat predicting no change between like cases. The others' mean misses were: HISS 0.36 eV (17%), r²SCAN 0.39 eV (18%). At the Si and Ge of a channel, its barriers counted from H₂ in the gas were on average 0.33 eV too low (21%), and its energies to free an H atom 0.48 eV too high (18%). Some of the measured barriers count from H₂ dissolved in the oxide, which could move that first error by 0.1 eV (6%) either way. Those are all in Si, SiGe, SiC or SiO₂, and no other material's, passivant's or step's energy was checked. In 162 cases drawn at random, a wider search from another seed found a top over 0.1 eV lower in r²SCAN for 11, by up to 1.05 eV (65% of its barrier). In 124 cases, VASP's r²SCAN barrier on the same structures differed by 0.01 eV on average (0.9%).", "notes": ["In HSE06 and r²SCAN no part of the molecule ends on the bond's own Zn59.", "The two paths differ in whether O106–Al179 changes, so some of the functionals' spread may come from that."], "conventions": "The reaction energy is the end's less the start's. Each is this route's own local minimum, with the reactants or the products side by side, and their lowest form can lie well under it. Atoms keep their numbers in the clean stack, but for added ones and the site's own H, which follow those, and z runs across the layers. Each near atom is given in one periodic image, so a bond may cross the cell's edge. An IAO charge is an atom's charge in our DFT code's intrinsic atomic orbitals.", "bonds_in_HSE06": {"broken": ["Ga25–O117", "Zn44–O253", "Zn59–O84", "O106–Al179", "O271–H273"], "formed": ["Ga7–O117", "Ga11–O264", "Ga14–O271", "Zn44–O271", "O84–H273"]}, "barrier_eV": {"HSE06": 0.83, "HISS": 0.96, "r²SCAN": 0.8, "r²SCAN+rVV10": 0.8, "RPBE": 0.7}, "reverse_barrier_eV": {"HSE06": 0.48, "HISS": 0.58, "r²SCAN": 0.5, "r²SCAN+rVV10": 0.5, "RPBE": 0.47}, "reaction_energy_eV": {"HSE06": 0.35, "HISS": 0.38, "r²SCAN": 0.3, "r²SCAN+rVV10": 0.3, "RPBE": 0.23}, "eV over the neutral site alone and H₂O in the gas": {"start": {"HSE06": -0.28, "HISS": -0.42, "r²SCAN": -0.56, "r²SCAN+rVV10": -0.82, "RPBE": 0.52}, "top": {"HSE06": 0.55, "HISS": 0.54, "r²SCAN": 0.24, "r²SCAN+rVV10": -0.02, "RPBE": 1.22}, "end": {"HSE06": 0.07, "HISS": -0.04, "r²SCAN": -0.26, "r²SCAN+rVV10": -0.52, "RPBE": 0.75}}, "agreement_of_the_functionals": {"spread_of_the_barrier": "0.26 eV, or 31% of HSE06's barrier", "all_give_the_reaction_energy_one_sign": true}, "paths": {"HSE06": {"distance_along_it_angstrom": [0.0, 1.49, 3.39, 4.78, 5.79, 6.97, 8.18], "uncorrected_energy_eV": [0.0, 0.26, 0.36, 0.83, 0.65, 0.44, 0.35], "lengths_angstrom": {"Ga7–O117": [2.98, 2.99, 3.02, 2.84, 2.27, 1.95, 1.93], "Ga11–O264": [3.02, 2.79, 2.82, 2.77, 2.58, 2.22, 2.15], "Ga14–O271": [2.9, 2.45, 2.46, 2.3, 1.96, 1.89, 1.89], "Ga25–O117": [1.95, 1.97, 1.96, 1.98, 2.13, 2.83, 2.93], "Zn44–O253": [2.26, 2.31, 2.27, 2.24, 2.24, 2.26, 2.64], "Zn44–O271": [3.98, 3.86, 3.61, 3.8, 3.44, 3.06, 2.17], "Zn59–O84": [2.07, 2.06, 2.08, 2.27, 2.63, 2.91, 2.95], "Zn59–O271": [3.66, 3.4, 3.48, 3.3, 3.44, 3.65, 4.0], "O84–H273": [2.76, 2.5, 2.41, 1.17, 0.98, 0.97, 0.97], "O106–Al179": [2.02, 2.02, 2.03, 2.03, 2.1, 2.28, 2.33], "O271–H273": [1.02, 0.96, 0.97, 1.24, 1.84, 2.23, 2.78]}}, "r²SCAN": {"distance_along_it_angstrom": [0.0, 0.82, 1.8, 2.7, 3.9, 4.95, 6.09], "uncorrected_energy_eV": [0.0, 0.19, 0.36, 0.8, 0.51, 0.38, 0.3], "lengths_angstrom": {"Ga7–O117": [2.95, 2.95, 2.9, 2.63, 2.01, 1.96, 1.95], "Ga11–O264": [3.04, 2.93, 2.81, 2.72, 2.37, 2.17, 2.16], "Ga14–O271": [2.9, 2.63, 2.41, 2.24, 1.92, 1.88, 1.89], "Ga25–O117": [1.96, 1.97, 1.98, 2.02, 2.48, 2.85, 2.86], "Zn44–O253": [2.23, 2.25, 2.26, 2.24, 2.24, 2.26, 2.61], "Zn44–O271": [4.01, 3.78, 3.83, 3.87, 3.45, 3.0, 2.18], "Zn59–O84": [2.07, 2.06, 2.08, 2.25, 2.67, 2.95, 2.97], "Zn59–O271": [3.66, 3.51, 3.32, 3.26, 3.46, 3.7, 4.03], "O84–H273": [2.77, 2.53, 2.08, 1.19, 0.97, 0.97, 0.97], "O271–H273": [1.03, 0.98, 0.97, 1.23, 1.94, 2.37, 2.81]}}}, "hydrogen's_vibrations_in_r²SCAN": {"moving_atoms_with_all_others_held": ["H273"], "harmonic_modes_per_cm": {"start": [958, 1486, 2379], "top": ["411i", 1438, 1625], "end": [685, 1141, 3450]}, "zero_point_energy_to_add_eV": {"barrier": {"H": -0.109, "D": -0.077}, "reverse_barrier": {"H": -0.137, "D": -0.097}, "reaction_energy": {"H": 0.028, "D": 0.02}}}, "rates": {"about": "Estimates as (kT/h) exp(−barrier/kT), with any zero-point term above, and with no entropy or tunnelling. They are for atoms that already lie as at that end, so the supply of a reactant isn't in them. A barrier under 0.15 eV has none, nor has a path with no top between its ends, or an end that is held or that lies over a dip. The isotope ratio is from the harmonic partition functions of the modes above. An error of 0.1 eV is a factor of 18 at 125 °C, and of 6 at 400 °C.", "forward at 125 °C": {"log10_per_second": {"HSE06": 3.8, "HISS": 2.1, "r²SCAN": 4.2, "r²SCAN+rVV10": 4.2, "RPBE": 5.4}, "spread_in_decades": 3.3, "rate_over_that_with_D_for_every_moving_H": 2.7}, "forward at 400 °C": {"log10_per_second": {"HSE06": 7.7, "HISS": 6.8, "r²SCAN": 8.0, "r²SCAN+rVV10": 8.0, "RPBE": 8.7}, "spread_in_decades": 1.9, "rate_over_that_with_D_for_every_moving_H": 1.9}, "reverse at 125 °C": {"log10_per_second": {"HSE06": 8.6, "HISS": 7.3, "r²SCAN": 8.3, "r²SCAN+rVV10": 8.3, "RPBE": 8.7}, "spread_in_decades": 1.4, "rate_over_that_with_D_for_every_moving_H": 3.6}, "reverse at 400 °C": {"log10_per_second": {"HSE06": 10.6, "HISS": 9.8, "r²SCAN": 10.4, "r²SCAN+rVV10": 10.4, "RPBE": 10.7}, "spread_in_decades": 0.9, "rate_over_that_with_D_for_every_moving_H": 2.3}}, "electrons_in_HSE06": {"gap of amorphous InGa₃Zn₂O₈, eV": 2.86, "start": {"iao_charges": {"O271": -0.81, "H272": 0.38, "H273": 0.37, "Zn59": 1.53, "O84": -0.91}}, "top": {"iao_charges": {"O271": -0.85, "H272": 0.37, "H273": 0.36, "Zn59": 1.52, "O84": -0.84}}, "end": {"iao_charges": {"O271": -0.87, "H272": 0.37, "H273": 0.37, "Zn59": 1.5, "O84": -0.74}}}, "ends_in_HSE06": {"start": [{"atom": "O271", "bonds_angstrom": {"H272": 0.982, "H273": 1.017, "Zn43": 1.963}, "bond_angles_degrees": [105.2, 114.2, 115.6]}, {"atom": "H272", "bonds_angstrom": {"O271": 0.982}}, {"atom": "H273", "bonds_angstrom": {"O271": 1.017}}, {"atom": "Zn59", "bonds_angstrom": {"O112": 1.935, "O138": 2.006, "O84": 2.069, "O241": 2.103}, "bond_angles_degrees": [81.8, 90.8, 93.9, 105.4, 120.5, 143.3]}, {"atom": "O84", "bonds_angstrom": {"Ga7": 1.868, "Ga14": 1.891, "Zn59": 2.069}, "bond_angles_degrees": [92.3, 125.7, 131.2]}], "end": [{"atom": "O271", "bonds_angstrom": {"H272": 0.959, "Ga14": 1.889, "Zn44": 2.174, "Zn43": 2.26}, "bond_angles_degrees": [84.1, 95.2, 105.2, 116.6, 119.8, 129.5]}, {"atom": "H272", "bonds_angstrom": {"O271": 0.959}}, {"atom": "H273", "bonds_angstrom": {"O84": 0.969}}, {"atom": "Zn59", "bonds_angstrom": {"O112": 1.905, "O138": 1.917, "O241": 2.001}, "bond_angles_degrees": [99.1, 114.1, 146.8]}, {"atom": "O84", "bonds_angstrom": {"H273": 0.969, "Ga14": 1.955, "Ga7": 2.091}, "bond_angles_degrees": [97.7, 101.8, 143.1]}]}, "near_atoms_in_HSE06_angstrom": {"start": {"H273": [-0.81, 1.2, 0.53], "O84": [0.78, -0.99, 1.07], "O271": [-0.52, 1.12, -0.44], "H272": [-0.54, 0.21, -0.8], "Ga14": [-0.97, -0.72, 1.74], "Ga7": [2.09, 0.32, 0.88], "O102": [2.16, 0.7, -0.99], "Zn59": [0.13, -2.47, -0.23], "O241": [-0.13, -1.15, -1.84], "O138": [-1.65, -1.95, 0.52], "Ga2": [1.66, -0.83, -2.04], "O264": [-1.21, 1.11, 1.94], "Zn43": [-1.62, 2.43, -1.41], "O225": [1.9, 1.22, 2.48], "Ga39": [1.78, 2.22, -2.08], "O104": [-2.44, 0.93, -2.51], "O70": [0.48, 3.41, -1.44], "O90": [2.07, -2.54, -1.51], "In38": [-1.69, -0.96, -3.21], "O117": [2.48, 3.28, 0.87], "O193": [-2.51, 3.23, 0.18], "O62": [-0.31, -3.18, 2.89], "Ga3": [-3.29, -2.47, -0.14], "O112": [0.36, -4.34, 0.23], "Al178": [-1.31, 2.02, 3.42], "O266": [-2.95, -2.49, -1.96], "O113": [2.54, -1.52, 3.44], "Ga25": [1.64, 3.15, 2.63], "O106": [0.22, 4.3, 1.7], "Ga11": [-1.62, 4.07, 1.5], "O268": [-4.28, -1.35, 1.01], "Zn56": [1.0, -3.73, -2.77], "Zn44": [-4.16, 2.36, 0.59], "O74": [-4.85, 0.99, -0.59], "Al179": [0.01, -4.7, 1.92], "O253": [-5.38, 3.95, -0.44]}, "top, those over 0.1 Å from the start": {"H273": [0.0, 0.0, 0.0], "O84": [0.56, -0.67, 0.78], "O271": [-0.92, 0.69, -0.47], "H272": [-1.42, 0.18, -1.11], "Ga14": [-1.33, -0.39, 1.52], "Ga7": [2.12, 0.44, 0.87], "Zn59": [-0.21, -2.53, -0.27], "O241": [-0.02, -1.58, -2.04], "O138": [-1.87, -1.84, 0.45], "O264": [-1.39, 1.35, 2.02], "Zn43": [-1.42, 2.45, -1.22], "O104": [-2.35, 0.81, -2.6], "O70": [0.48, 3.3, -1.39], "O90": [2.35, -2.55, -1.63], "In38": [-1.63, -1.08, -3.33], "O193": [-2.52, 3.33, 0.17], "Ga3": [-3.56, -2.41, -0.26], "Al178": [-1.37, 2.13, 3.54], "O113": [2.47, -1.47, 3.31], "O268": [-4.34, -1.3, 1.12]}, "end, those over 0.1 Å from the start": {"H273": [0.34, -0.32, -0.1], "O84": [0.55, -0.19, 0.84], "O271": [-2.24, 0.69, 0.11], "H272": [-2.57, 0.12, -0.59], "Ga14": [-1.29, -0.15, 1.51], "Ga7": [2.32, 0.92, 0.74], "O102": [2.09, 0.62, -1.16], "Zn59": [-0.25, -2.73, -0.43], "O241": [-0.1, -1.31, -1.82], "Ga2": [1.68, -0.97, -2.13], "O264": [-1.21, 1.67, 2.18], "Zn43": [-1.59, 2.36, -1.26], "O225": [1.98, 1.4, 2.54], "Ga39": [1.8, 2.14, -2.2], "O70": [0.39, 3.15, -1.39], "O90": [2.13, -2.66, -1.63], "O117": [2.76, 2.76, 0.35], "O193": [-2.51, 3.36, 0.18], "Al178": [-1.37, 2.22, 3.8], "O266": [-2.86, -2.55, -1.91], "O113": [2.49, -1.49, 3.26], "Ga25": [1.51, 3.15, 2.97], "O106": [0.44, 4.05, 1.69], "Ga11": [-1.48, 3.73, 1.63], "Zn56": [1.03, -3.85, -2.8], "Zn44": [-3.89, 2.02, 0.58], "O74": [-4.9, 0.94, -0.72]}}, "run_times": ["r²SCAN relaxation in our DFT code (270 atoms): 85 s on 16 vCPUs (AMD EPYC).", "r²SCAN single point with a search for lower states in our DFT code, 4 runs (270 to 273 atoms): 137 to 422 s each on 16 vCPUs (AMD EPYC, Intel Xeon).", "sketches of the reaction's routes from a model of springs: 4 s on 2 vCPUs (AMD EPYC).", "searches for saddles and their ends with a learned potential, and not DFT (273 atoms): 78 s on one shared H100.", "r²SCAN single point in our DFT code, 2 runs (273 atoms): 45 to 76 s each on 16 vCPUs (AMD EPYC, Intel Xeon).", "r²SCAN relaxation of a reaction's end in our DFT code, 4 runs (273 atoms): 247 to 298 s each on 16 vCPUs (AMD EPYC, Intel Xeon).", "search of the reaction's routes with the learned potential PET-MAD (273 atoms): 1,754 s on 16 vCPUs (AMD EPYC).", "r²SCAN elastic band in our DFT code (273 atoms): 1,151 s on 16 vCPUs (Intel Xeon).", "HSE06 relaxation in our DFT code (270 atoms): 25 s on one H200.", "HSE06 single point with a search for lower states in our DFT code (270 atoms): 588 s on 32 vCPUs (AMD EPYC).", "HSE06 relaxation of a reaction's end in our DFT code, 2 runs (273 atoms): 15 to 27 s each on one H200.", "HSE06 elastic band in our DFT code (273 atoms): 109 s on one H200.", "HSE06 single point with a search for lower states in our DFT code, 3 runs (273 atoms): 34 to 54 s each on one H200.", "HISS single point with a search for lower states in our DFT code, 3 runs (273 atoms): 49 to 53 s each on one H200.", "HISS single point with a search for lower states in our DFT code (270 atoms): 559 s on 32 vCPUs (AMD EPYC).", "RPBE single point with a search for lower states in our DFT code, 4 runs (270 to 273 atoms): 94 to 241 s each on 16 vCPUs (AMD EPYC).", "r²SCAN+rVV10 single point with a search for lower states in our DFT code, 4 runs (270 to 273 atoms): 129 to 247 s each on 16 vCPUs (AMD EPYC, Intel Xeon).", "r²SCAN displacements of hydrogen in our DFT code, 3 runs (273 atoms): 224 to 369 s each on 16 vCPUs (AMD EPYC, Intel Xeon)."]}